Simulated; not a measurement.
{"property": "XPS core-level shifts at a defect", "host": "zircon, ZrSiO₄", "formula": "ZrSiO4", "space_group": "I4_1/amd", "defect": "a vacancy of O next to an interstitial H", "symbol": "v_O–H_i(-1)", "charge": -1, "series": ["Core-level shifts of the host's atoms around an interstitial guest next to a vacancy of O in zircon, ZrSiO₄"], "method": "Every value is calculated by DFT, and not measured, in the plane-wave PAW program VASP 6.6.1. The cell has 180 sites, on a lattice from r²SCAN in our DFT code, with one mean-value k-point, a cutoff of 410 eV and the PAW files H, O, Si_GW and Zr_sv. The start is the lowest state of this charge in an earlier search of many sites, shapes and spins, in r²SCAN and HSE06. Its relaxation is in the meta-GGA r²SCAN, as a closed shell. That state's bonds, charges and core levels are used to choose at most three atoms, within 5.5 Å of the defect. On that structure, r²SCAN, the screened hybrid HSE06 and the GGA PBEsol give each one's binding energy as the difference of two total energies (ΔSCF), without and with a whole core hole. Its electron leaves the cell, the valence electrons relax, and the atoms and the other core electrons are held. The hole has no spin, and there is no spin–orbit coupling. Such an energy holds a constant of the PAW file, so only its shift is given, from a reference in the same supercell. Our own code aligns each cell with the perfect one by its far atoms' core levels, and takes out the potential of a charged defect's images, as Kumagai and Oba's point charges (Phys. Rev. B 89, 195205) in the crystal's calculated static permittivity. Bader charges are from critic2, with the smooth valence density summed in the whole density's basins, so they can differ from all-electron ones. The warm-ups start from neutral atoms' density, which in a charged cell draws a harmless warning from VASP's mixer (BRMIX).", "definitions": "A positive shift is to a higher binding energy. It's that between two peaks of one sample, with one Fermi level, in the limit of few defects. A defect that moves the Fermi level also moves all the peaks together, which isn't counted. A charged defect's own potential is counted, with no screening by free carriers or by a nearby defect of the other sign. The initial-state part is from the Kohn–Sham core level in the ground state, and the screening part is the rest, which is negative where the electrons screen the hole better than at the reference. The final state is the one that an SCF with a closed shell reached, and there are no satellites, widths or intensities. Few atoms lie beside a dilute defect, so a shift doesn't show that its peak could be seen. A small v is a vacancy.", "lab_check": "This method missed its lab check, whose mark was a mean miss of 25%. On 36 shifts of a host's atom with one or two known bonds changed, r²SCAN's mean miss was 0.63 eV, or 56% of the measured shifts' mean size (59% in HSE06 and 52% in PBEsol). Of the 34 that were measured at 0.3 eV or more, it gave 33 the right sign and 1 almost no shift, but it gave the smaller shift of Si–H in silicon the wrong sign. All are lines of O, C, Si, Ge or As, so no metal's line was checked, and none was measured at a lone defect in a bulk crystal. They are of the same bond at a surface, at an interface or in a film, where its strain, screening and charge differ. Our shift was too large in 13 of the 14 where our defect was charged (mostly O–H), and too small in 15 of the 22 where it was neutral. On 6 shifts between two forms of a guest, mostly in heavily doped or implanted samples, r²SCAN's mean miss was 2.55 eV (89%), with every sign right. Most of that miss is from two shifts in SiO₂ between forms of opposite charge, which it made about 2.5 times too large.", "known_error": "In our tests in r²SCAN, a cell about twice as large moved 35 shifts at 16 charged defects by a mean 0.02 eV (1.5% of their mean size) and at most 0.08, and 12 shifts at 6 neutral ones by a mean 0.04 eV (6%) and at most 0.15, at a deep defect in silicon. A cutoff of 600 eV with harder PAW files for the light elements moved 20 shifts by a mean 0.01 eV (0.7%). Like atoms' core levels in the perfect cells differ by up to 0.04 eV, and mostly by under 0.01, so a shift of under 0.1 eV means little. Searching 61 defects again, with three times the random moves, found a lower state at 7 of their 183 stable charges (4%).", "notes": ["Any electrons in the empty site are counted in its neighbours' Bader charges, and can be shared out unevenly among like atoms, so only their sum is reliable.", "H has no core level.", "In our tests on a few gas molecules, the frozen core of this PAW file for Si made Si 2p shifts about 10% larger than all-electron ΔSCF's in PySCF with bonds to F or Cl, and about 20% with bonds to O."], "lines": [{"line": "Zr 3d", "atom": "Zr3", "which": "the Zr whose bonds the defect changes most, or one of several such, which is on or near a site of its own, 1.8 Å from the nearest part of the defect", "neighbours_in_r²SCAN": "1 H at 1.93 Å and 7 O at 2.17 to 2.53 Å", "Bader_charge_in_r²SCAN_e": 2.47, "against": "the line of Zr in the perfect crystal", "shift_eV": {"r²SCAN": -1.51, "HSE06": -1.66, "PBEsol": -1.37}, "agreement_between_methods": "The three methods agree on the sign. They span 0.29 eV, or 19% of their mean size.", "parts_in_r²SCAN_eV": {"initial_state": -0.83, "screening": -0.68}, "alignment_and_images_included_in_r²SCAN_eV": -0.26, "reference_sites_in_r²SCAN": [{"neighbours": "8 O at 2.13 to 2.28 Å", "Bader_charge_e": 2.75}]}, {"line": "O 1s", "atom": "O18", "which": "of the O at and around the defect, the one with the largest initial-state shift, which is on or near a site of its own, 4.1 Å from the nearest part of the defect", "neighbours_in_r²SCAN": "1 Si at 1.62 Å and 2 Zr at 2.25 to 2.34 Å", "Bader_charge_in_r²SCAN_e": -1.5, "against": "the line of O in the perfect crystal", "shift_eV": {"r²SCAN": -0.73, "HSE06": -0.75, "PBEsol": -0.7}, "agreement_between_methods": "The three methods agree on the sign. They span 0.05 eV, or 7% of their mean size.", "parts_in_r²SCAN_eV": {"initial_state": -0.67, "screening": -0.06}, "alignment_and_images_included_in_r²SCAN_eV": -0.25, "reference_sites_in_r²SCAN": [{"neighbours": "1 Si at 1.62 Å and 2 Zr at 2.13 to 2.28 Å", "Bader_charge_e": -1.48}]}, {"line": "Si 2p", "atom": "Si2", "which": "the Si whose bonds the defect changes most, or one of several such, which is on or near a site of its own, 1.4 Å from the nearest part of the defect", "neighbours_in_r²SCAN": "3 O at 1.68 to 1.70 Å", "Bader_charge_in_r²SCAN_e": 1.98, "against": "the line of Si in the perfect crystal", "shift_eV": {"r²SCAN": -1.75, "HSE06": -1.74, "PBEsol": -1.54}, "agreement_between_methods": "The three methods agree on the sign. They span 0.21 eV, or 13% of their mean size.", "parts_in_r²SCAN_eV": {"initial_state": -0.93, "screening": -0.82}, "alignment_and_images_included_in_r²SCAN_eV": -0.26, "reference_sites_in_r²SCAN": [{"neighbours": "4 O at 1.62 Å", "Bader_charge_e": 3.19}]}], "structure_in_r²SCAN": {"shape": "One H lies between the sites, with 2 Zr at 1.93 to 2.05 Å, 1 Si at 2.19 Å and 2 O at 2.19 to 2.21 Å. A 3-fold site of O is empty, 1.10 Å from the H.", "largest_force_eV_per_Å": 0.03, "triplet_above_the_closed_shell_at_this_structure_and_k_point_eV": 1.55, "nearest_and_most_shifted_atoms": {"columns": "atom, x, y and z (Å from the defect's middle), Bader charge (e), and initial-state shift (eV; O 1s, Si 2p and Zr 3d) from its own site in the perfect crystal, or for one of the defect's own atoms from its reference", "rows": ["H1 -0.063 -0.457 0.297 -0.49 –", "Si2 0.972 0.579 -1.332 +1.98 -0.93", "Zr3 -1.753 0.442 0.052 +2.47 -0.83", "Zr4 1.246 0.394 1.625 +2.65 -0.55", "O5 1.425 -1.724 1.275 -1.48 -0.31", "O6 -0.797 0.595 2.092 -1.49 -0.20", "O7 2.298 0.458 -0.285 -1.48 -0.41", "O8 -2.097 -1.656 0.537 -1.49 -0.42", "O9 1.173 -0.712 -2.418 -1.46 -0.51", "O10 0.065 -2.844 -0.906 -1.49 -0.21", "O11 -1.932 -0.755 -1.815 -1.49 -0.10", "Si12 1.306 -2.882 0.144 +3.18 -0.21", "O13 1.252 2.545 1.213 -1.50 -0.32", "O14 1.341 1.713 -2.514 -1.46 -0.52", "O15 -2.087 1.714 -1.855 -1.50 -0.37", "O16 -1.972 2.552 0.525 -1.49 -0.34", "O17 -3.258 0.473 2.087 -1.49 -0.59", "O18 -4.063 0.437 -0.293 -1.50 -0.67"]}, "primitive_cell_Å": ["3.3114 3.3114 2.9940", "-3.3114 -3.3114 2.9940", "3.3114 -3.3114 -2.9940"], "supercell_matrix": [[-3, -2, -2], [2, 0, -1], [0, -1, 2]], "nearest_image_Å": 13.8}, "run_times": ["r²SCAN relaxation in VASP, with core levels and a triplet's single point (180 atoms): 1,601 s on 16 vCPUs (AMD EPYC).", "r²SCAN relaxation of the perfect cell in VASP, with core levels (180 atoms): 726 s on 16 vCPUs (AMD EPYC).", "r²SCAN single point in VASP, and its Bader charges in critic2, 2 runs (180 atoms): 317 to 720 s each on 16 vCPUs (AMD EPYC, Intel Xeon).", "r²SCAN single points without a core hole and with each, in VASP, from a semilocal warm-up, 4 runs (180 atoms): 454 to 1,897 s each on 16 vCPUs (AMD EPYC, Intel Xeon).", "HSE06 single point without a core hole, in VASP, from a semilocal warm-up, 2 runs (180 atoms): 1,293 to 1,585 s each on 16 vCPUs (AMD EPYC).", "HSE06 single point with a core hole, in VASP, from a semilocal warm-up, 6 runs (180 atoms): 1,171 to 2,007 s each on 16 vCPUs (AMD EPYC, Intel Xeon).", "PBEsol single points without a core hole and with each, in VASP, from a semilocal warm-up, 4 runs (180 atoms): 409 to 815 s each on 16 vCPUs (AMD EPYC, Intel Xeon).", "PBEsol single point without a core hole, in VASP, from a semilocal warm-up (180 atoms): 254 s on 16 vCPUs (AMD EPYC)."]}